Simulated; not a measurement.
{"formula": "YAuTe2", "space_group": "Cm", "property": "orbital make-up of the electronic states", "method": {"name": "r²SCAN+rVV10, with Löwdin's projections of the states", "program": "our DFT code", "known_error": "In our tests on 61 crystals, our DFT code and VASP agreed within 0.05 eV on a centre and 1 point on a share nine times in ten, but another choice of orbitals often changes a share by 10 to 60% of itself, and typically moves a centre by 0.1 eV, or by 0.3 for an early metal's d and 0.7 for a metal's p."}, "notes": ["Our DFT code projects the states on free atoms' orbitals, made orthogonal by Löwdin's method, and our own script averages over energy, so counts and shares are approximate.", "A shell's centre is the mean energy of the middle 80% of its filled states, over all its element's atoms, and its marks are the means around their 10% and 90% points. Its count includes its share of the bonds, so a formally empty shell has one too.", "Energies are from the valence-band top, and states are counted down to −12 eV, or −17 for Y 4d, Te 5s and Te 5p. A shell may have gaps between its marks, so its centre is a mean and needn't be a level. Weight in a distant band can pull a mark far out, and the centre too.", "The shares of the highest filled and the lowest empty state are means over any states that are degenerate with them. Those within 0.3 eV can differ, since a flatter band nearby can outweigh that state.", "The rest of the states lies in shells that aren't named, such as most elements' outer s, or in no orbital, as between the atoms. Most metals' empty p shells aren't projected on, so their neighbours' counts and shares take in part of that weight.", "The d shell of Y is wide enough to take in part of the neighbours' states, so its weight in the filled states can be too high.", "These states are calculated without spin–orbit coupling, which would split Au 5d and Te 5p.", "The remaining notes are on the crystal's structure and ground state.", "Without spin–orbit coupling, a narrow gap in r²SCAN+rVV10 of a compound of Sb, Te, Hg or Tl can be too wide as well as too narrow.", "With spin–orbit coupling a gap in r²SCAN+rVV10 is usually too narrow, so it needn't be nearer the real one than the gap without."], "caution": "The crystal's structure or ground state is in some doubt; see the notes after the results.", "values": {"filled_shells": {"Y 4d": {"electrons_per_atom": 2.0, "centre_eV": null, "lower_mark_eV": null, "upper_mark_eV": -0.9}, "Au 5d": {"electrons_per_atom": 9.7, "centre_eV": -4.68, "lower_mark_eV": -5.5, "upper_mark_eV": -2.7}, "Te 5s": {"electrons_per_atom": 1.8, "centre_eV": -11.34, "lower_mark_eV": -11.9, "upper_mark_eV": -7.5}, "Te 5p": {"electrons_per_atom": 4.5, "centre_eV": -2.76, "lower_mark_eV": -5.4, "upper_mark_eV": -0.9}}, "shares_within_0.3_eV_of_the_valence_band_top_percent": {"Te 5p": 70, "Y 4d": 15, "Au 5d": 11, "Te 5s": 1, "the rest": 3}, "shares_within_0.3_eV_of_the_conduction_band_bottom_percent": {"Y 4d": 76, "Te 5p": 12, "Au 5d": 5, "Te 5s": 1, "the rest": 6}, "shares_of_the_highest_filled_state_percent": {"Te 5p": 74, "Y 4d": 11, "Au 5d": 11, "Te 5s": 2, "the rest": 2}, "shares_of_the_lowest_empty_state_percent": {"Y 4d": 75, "Te 5p": 12, "Au 5d": 7, "the rest": 6}}, "structure": {"cell": {"a": 14.331, "b": 8.097, "c": 4.15, "beta": 105.75}, "sites": [["Y", "2a", 0, 0, 0], ["Y", "2a", 0.4165, 0, 0.9648], ["Au", "4b", 0.0662, 0.2734, 0.4915], ["Te", "2a", 0.1758, 0, 0.7424], ["Te", "2a", 0.6353, 0, 0.1261], ["Te", "4b", 0.3732, 0.2702, 0.4264]], "relaxed_in": "r²SCAN+rVV10", "starting_structure": "a calculated one from the Alexandria database"}, "ground_state": {"method": "r²SCAN+rVV10", "program": "our DFT code", "energy_above_hull_meV_per_atom": 58, "magnetic_order": "none"}, "notes_on_the_results": {"notes": ["Part of Y 4d lies far down, among the s bands, which pull its lower mark down to −8.8 eV, and can pull its centre too, which comes out at −3.05 eV, so neither is given as a value.", "The remaining notes are on the crystal's structure and ground state.", "Another structure of this formula, one from Alexandria in space group Cm too but with its atoms arranged differently, lies 15 meV per atom below the crystal."]}, "run_times": {"this_property": ["Our DFT code, r²SCAN+rVV10 single point with density of states (8 atoms, 200 k-points, 896-point k-mesh for the density of states): 56 s on 16 vCPUs (AMD EPYC)."]}}